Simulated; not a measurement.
{"film": "Ni2Al3", "face": "Ni₂Al₃(10-11)", "precursor": "NiCp2", "co_reactants": ["AlCl3", "H2"], "abbreviations": {"CpH": "cyclopentadiene, C5H6", "Cp": "cyclopentadienyl, C5H5"}, "about": "A calculated cycle of thermal atomic layer deposition (ALD), in growth on one face of the film itself, so it says nothing of nucleation on another material. Its values are calculated, and use a measurement only where they say so. The precursor and the process may never have been tried, and volatility wasn't calculated. * marks an adsorbed species, (g) a gas and (s) a solid. Formulas show which atoms are joined, and no multiple bonds.", "caveat": "In rev-vdW-DF2's tests of this slab with Cl, CO and an adatom, a finer k-mesh than the energies' moved an energy of adsorption by up to 0.01 eV (0.9%), a wider cell (where the site was the same) by 0.01 eV (0.9%), and more held layers by 0.04 eV (2.9%), where the percentages are of those energies' mean size.", "series": ["Thermal ALD on Ni₂Al₃(10-11) with AlCl3 and then H2, in which the metal's precursor changes", "Thermal ALD on Ni₂Al₃(10-11) from NiCp2, in which the co-reactant changes", "Thermal ALD from NiCp2 and AlCl3 and then H2, in which the film or its face changes"], "conditions": "NiCp2 at 10 Pa for 2 s, then AlCl3 at 100 Pa for 10 s, then H2 at 100 Pa for 10 s, each followed by 5 s in vacuum. Single AlCl3 units are in equilibrium with larger molecules, which are taken to land as such units with no barrier.", "method": {"slab": "The slab was cut from the crystal at rev-vdW-DF2's lattice (a = 4.023, c = 4.895 Å), and is 8.5 Å thick, with its lowest 56% of atoms held and Al outermost. In rev-vdW-DF2 it had the lowest surface energy of 27 endings of 9 low-index faces that aren't polar, each in its smallest cell, at chemical potentials midway between those of the film's equilibria with its two neighbouring solids.", "dft": "Plane-wave PAW DFT in our DFT code. Each adsorbed fragment and each step was calculated alone on a slab about 11 to 14 Å wide. Learned potentials proposed poses and paths, and rev-vdW-DF2 gave the structures and the adsorbates' harmonic vibrations. r²SCAN+rVV10, optB88-vdW and RPBE are single points on those. optB88-vdW is close kin to rev-vdW-DF2, so their agreement shows little. RPBE has no dispersion, and can leave a molecule unbound on those structures, which acts as a false barrier to its landing, so its kinetics means little for bulky precursors.", "network": "The steps were listed by rule: the loss of each ligand, the scissions of small fragments, chosen transfers of H and of ligands, and the ways to volatile products. A step outside that list may be faster. A metal complex or silane that any of our cycles doses is taken only in the pose in which it lands, even where a step makes it on the face. Some have a form that is lower by 0.2 to about 2 eV, so such a step can be far too slow. A larger ligand breaks down only by the one or two routes that a rough search with the learned potential PET-MAD found easiest, and takes H in one order. That choice matters: for one Ru precursor, adding other cycles' carbon fragments cut the growth 7 to 600 times, and the precursor's own deposition thousands of times. The co-reactant by itself runs on all this cycle's steps, which depend on the precursor's ligands, so its own deposit, and whether growth counts as self-limited, can differ greatly between cycles on one face.", "rates": "Harmonic transition-state theory, on the adsorbates' own modes less a saddle's lowest, with those under 50 cm⁻¹ raised to that, and ideal gases with their full entropy. There's no tunnelling, and equivalent paths count once. Diffusion and a molecule's landing in its adsorbed state are assumed to have no barrier. An atom joins or leaves a solid, with no barrier, as a bare adatom. On a flat face a lone one usually lies well above the solid, so the last ligand may leave more easily at a real step or island. A metal atom can also do so with one of the face's O, as at a kink, and in a further run with one halogen. Either can give etching, which may or may not be real. Where DFT's layers of a compound film's own elements, or of Al or Zn, gather into islands, atoms also pass straight between those and the solids, which can speed etching as well as growth, though a step's values are a lone adatom's. Other atoms first have to leave theirs.", "simulation": "Our own mean-field rate equations, with 15 sites a nm² and nothing fitted to measurements, ran from the clean face for up to 100 cycles. Residues can go on building up for thousands, so even a growth that isn't marked as still changing may later fall, or stop. By-products never return, one with a metal, Si or B but no C or H leaves no faster than its vapour pressure in that functional allows (where it isn't also a reactant, and the calculated solids and 100 Pa of O2 can make it up; RPBE's is often many powers of ten above the others', and can give false etching), and the face keeps its structure. In a cycle, residues stay on top and block the face, and a solid that their chemical potentials favour is only noted. The precursor was also run by itself, on the steps that all its cycles on this face share, and once more with its metal's carbides, nitrides, oxides and phosphides free to grow and one atomic layer of the film within reach. Any carbon of its own can also become graphite, with no barrier, in a third such run, and in no other. In those three its own O, and its N except on a nitride, are crowded as its other fragments are. No other solid has a surface of its own, so the model can miss the growth of an oxide that ends a real window. The cycles ended sooner only where they repeated exactly, or were very slow to integrate. Any others are marked as still changing if their deposit varied by over 5% plus 0.005 atoms a nm² in the last 30, unless they swing. A swing's mean can depend on the time steps. The metal and each calculated compound of the film's two elements can grow, with no barrier to nucleation or to mixing, though a bare metal atom reaches a compound only through its pure solid, and one atomic layer of the earlier film can react in each cycle, or in the whole of a reactant's run by itself. Many windows rest on that depth. Bare foreign adatoms that are under 1e-20 a site name no solid, unless the face also holds islands of them, or bare carbon chains.", "crowding": "A fragment's binding weakens as in DFT's layers of it, or of one with the same two or more atoms other than H, and steeply beyond the densest, which a small cell can make too sharp for a large ligand. Any other, and NH3, is raised by the layer's spreading pressure times its van der Waals footprint, and if it's volatile by at most its binding. Any attraction in DFT's layers is left out, unless single atoms gather into islands. A gas with a calculated vapour pressure counts as volatile above 1e-4 Pa, a sharp switch that can itself start or stop the growth. Only this cycle's own layers lend their curves, so another cycle on this face may crowd the same fragment differently. A molecule that may lie on top of the layer takes almost no room, so one that evaporates slowly can pile up past a layer. A metal complex's saddle is raised as its reactants are, and any other by the mean of its two sides. There are no hydrogen bonds between unlike species, so NH3 and H2O are hindered too much. In 5678 of our rev-vdW-DF2 calculations of a fragment or a saddle in a layer of another, made after this rule was chosen, the mean rise was 0.52 eV, and 0.80 eV by this rule, whose mean error was 0.50 eV (77% of the rises' mean size). 40% of those layers were of O, CO, Cl or F, and 75% on pure metals. A full layer can jam, since a step's products need their whole size in it, which can give a false lack of growth. Growth can be very sensitive to those sizes: making one residue 7% smaller cut one cycle's a hundredfold, and giving fragments that differ only in H their own sizes, in place of one, moved some onsets by over 200 K, in several functionals alike. The model also assumes that H crowds only H, that bare metal atoms crowd only each other, that a co-reactant's own O, N, halogen, Si, B, Al or Zn species crowd only each other (but for O beside a halide or oxide precursor), and that all the rest crowd each other. In DFT's layers those groups do crowd each other. The assumption stands in for a real layer's defects and for reactions on top of it, so the groups' amounts can add up to more than a real face holds. One further run has a single group. Where a layer was calculated in two cells, and its lone fragment binds more strongly in the wider one than in the narrower, that gain is left out, as is any smaller repulsion."}, "checks_against_measurements": ["This model missed our pass mark against published processes (70% of each outcome right, and temperatures within 50 K, better than guessing their median and 75% in order). So did an earlier version, whose cases guided its changes. It ran at its own doses, on flat faces, and is fitted to no case, but wasn't built blind to any. Growth counted, self-limited or not, at any temperature that the paper tried, unless one foreign solid stayed favoured. The figures are rev-vdW-DF2's. Its new cases are too few for a pass. Of 6 processes that grew the metal, it grew it in 3, but all of those are just old cases with one more dose. In 6 that grew an oxide or a nitride, it grew no metal, but nothing else either. For 7 precursors, its temperatures of decomposition were a mean 219 K from the published ones (42% of the absolute temperature; +162 K with its sign), or 120 K (23%; +40 K) if their carbon can become graphite, against 85 K for guessing their median. Many of the published ones are only upper bounds, and one is disputed. On the old cases, which are no test of the changes, it grew the metal in 19 of the 24 that did (RPBE in 4, and rev-vdW-DF2 in 2 if every adsorbate crowds every other), and wrongly in 3 of the 11 that didn't. It was off by 78 K (16%; +58 K) in 18 lowest reported temperatures of growth, against 47 K for guessing, and by 267 K (50%; +255 K) in 8 of decomposition, or 126 K (24%; +37 K) with graphite, against 86 K. Temperatures outside 50 to 650 °C count as those ends, and without graphite 9 of the 15 precursors didn't decompose below 650 °C. Most of the processes that grew the metal burn the ligands of Ru, Rh or Ir, and none confirms the model's growth from a chloride, or of a silicide or an aluminide.", "The model also missed our pass mark on published processes for Co, Cu, Ni, Pt, W and four nitrides, with no silicide or aluminide among them. They were listed beforehand, but the model was then changed after runs on closely related cycles, and a few weren't calculated. In rev-vdW-DF2 it grew the metal in 13 of 15 that did (7 if every adsorbate crowds every other, and 4 in RPBE), though two of those were only a Cu precursor's own decomposition. The count stayed at 13 until more of nitrogen's steps were added, which made it 14, but that came after these results had been seen, so the gain is no test. It grew the metal in just 2 of 12 more that had been set aside as poorer tests. It grew a conducting nitride in 2 of 10 that did, and only from 450 °C. Of 28 that gave an oxide, another nitride or nothing, it wrongly grew the conductor in 11 (4 with that crowding), and nothing in 14. With O₂ or O₃ as the only co-reactant, all 12 processes of Co, Cu, Ni and W really gave oxides, but it gave the metal in 7. It was off by a mean 122 K (23% of the absolute temperature; +89 K with its sign) in 11 lowest reported temperatures of growth, most of all on the nitrides, against 79 K for guessing their median. In 11 temperatures of decomposition, many only bounds and none on Cu or Ni, it was off by 264 K (51%; +264 K), or 135 K (26%; +84 K) with graphite, against 66 K. Those figures count as 650 °C the 2 that didn't grow below that, and the 7 that didn't decompose (1 with graphite).", "Against the tabulated enthalpies of 26 whole reactions of 12 precursors (halides, carbonyls and RuO₄), for each molecule of precursor, the mean absolute error was 1.57 eV (47% of the mean size) in rev-vdW-DF2, 1.59 (47%) in r²SCAN+rVV10, 1.94 (57%) in optB88-vdW and 1.76 (52%) in RPBE. Every one was too far uphill in every method, so the methods' spread doesn't show this error. VASP repeated three of them in all but RPBE, and was a further 0.05 to 0.36 eV uphill (2% to 13% of the error). In rev-vdW-DF2, 93 differences between them of over 0.3 eV (5.1 on average) were 15% off, and 95% had the right sign. So rev-vdW-DF2 missed our pass mark (0.5 eV and 15%). For 3 that burn two precursors' ligands, the mean absolute error was 5.53 eV (8.9% of the mean size) in rev-vdW-DF2, 4.46 (7.1%) in r²SCAN+rVV10, 5.67 (9.1%) in optB88-vdW and 4.88 (7.8%) in RPBE. So rev-vdW-DF2 missed our pass mark (the same).", "Against 15 barriers of small molecules on Ru, Rh, Ir and NiAl, derived from measurements (three are those of functionals that match molecular beams, one of them RPBE), the mean absolute error was 0.41 eV (46% of the mean size) in rev-vdW-DF2, 0.50 (55%) in r²SCAN+rVV10, 0.35 (39%) in optB88-vdW and 0.16 (18%) in RPBE. On average rev-vdW-DF2 put the 7 from the gas 0.56 eV (77%) too low, the 5 splittings on the surface 0.29 eV (31%) too low and the 3 recombinations 0.28 eV (22%) too high. In rev-vdW-DF2, 29 differences between them of over 0.2 eV (0.87 on average) were 58% off, and 86% had the right sign. So rev-vdW-DF2 missed our pass mark (0.2 eV and 25%, with differences under 50% off and 85% right in sign). RPBE met it. Trends between faces are barely tested. No measured case had a halogen, a precursor or a large ligand, or was on Mo or a silicide.", "Against 9 binding energies of H, O and small molecules on Ru, Rh and Ir, derived from measurements, the mean absolute error was 0.33 eV (29% of the mean size) in rev-vdW-DF2, 0.49 (43%) in r²SCAN+rVV10, 0.33 (29%) in optB88-vdW and 0.29 (25%) in RPBE. In rev-vdW-DF2, all of them were too strong. RPBE's error is mostly that of NH₃ and two alkanes, which it binds too weakly or not at all. In rev-vdW-DF2, 7 differences between them of over 0.2 eV (0.61 on average) were 25% off, and 100% had the right sign. So rev-vdW-DF2 missed our pass mark (0.2 eV and 25%, with differences under 50% off and 85% right in sign). Trends between faces are barely tested. No measured case had a halogen, a precursor or a large ligand, or was on Mo or a compound."], "this_network": {"fragments": 65, "steps": {"with a saddle": 81, "with no saddle on their lowest proposed path": 1, "with an estimated top": 2, "dropped, since a fragment of theirs falls apart by itself": 1}, "layers": 12}, "how_steps_are_given": "Each functional's list is the reaction energy and the barrier (electronic, in eV), and log10 of the rate constant per second at 200, 300 and 400 °C. All are for the bare face, and count from reactants that lie apart, so crowding changes them. A rate is the constant times each reactant's coverage, and a landing's is for one site at its dose's pressure. The bonds and the prefactor are rev-vdW-DF2's, and the prefactor goes with the electronic barrier at 300 °C. The lists of fastest steps rank only scissions, chosen transfers and desorption, and not additions or most other reverse steps, which may be faster.", "cycle": {"simulation": "rev-vdW-DF2's at 400 °C", "outcome": "no growth of Ni2Al3, with solid C favoured", "route": "A closed route for one unit of film, which doesn't run at any useful rate. It's pieced together from the commonest steps in any of that simulation's cycles, with a preference for taking up a co-reactant and for ordinary by-products.", "net": {"reaction": "2 NiCp2(g) + 3/2 [AlCl3]2(g) + 13/2 H2(g) → Ni2Al3(s) + 4 CpH(g) + 9 HCl(g)", "electronic energy, and free energy at 200, 300 and 400 °C with each gas at 1 bar, in eV": {"rev-vdW-DF2": [5.95, 3.87, 3.38, 2.92], "r²SCAN+rVV10": [7.3, 5.22, 4.73, 4.27], "optB88-vdW": [6.72, 4.64, 4.15, 3.69], "RPBE": [5.16, 3.07, 2.59, 2.13]}, "agreement": "The functionals agree on the sign at 300 °C, where they differ by up to 2.14 eV, or 58% of its mean size.", "by_other_methods": {"about": "Enthalpy at 298 K, partly from measurement. The gases and the solid's free atoms are in each method, in Gaussians, with rev-vdW-DF2's vibrations. The atoms condense by their elements' measured enthalpies of sublimation (CRC Handbook, 2000), and a compound forms from its elements in rev-vdW-DF2. It has no spin–orbit coupling, whose lowering of a heavy atom would put deposition further downhill. No rate or simulation uses it. Against the tabulated enthalpies of 12 reductions of gaseous halides and oxides by H₂, the mean absolute error was 0.46 eV (20% of the mean size) in ωB97M-V, 0.55 (23%) in ωB97M(2) and 0.35 (15%) in CCSD(T). So ωB97M-V missed our pass mark (0.5 eV and 15%). On the 26 reactions by which the slabs' methods were checked, the mean absolute error was 0.72 eV (21% of the mean size) in ωB97M-V, 0.85 (25%) in ωB97M(2) and 0.32 (9.4%) in CCSD(T). On the 3 that burn ligands, the mean absolute error was 1.68 eV (2.7% of the mean size) in ωB97M-V, 1.68 (2.7%) in ωB97M(2) and 0.32 (2.1%) in CCSD(T) (on the 1 that gave a value). No scored case had Rh or Ir. The double hybrid ωB97M(2) can break down on Ni and Co complexes: it gives 4.0 eV for Ni(CO)4 → Ni + 4 CO, over twice CCSD(T)'s 1.9. No scored case had Co.", "enthalpy_at_25_°C_eV": {"CCSD(T)": 8.01, "ωB97M-V": 6.83, "ωB97M(2)": 8.56}}}, "doses": [{"dose": "NiCp2", "sum": "2 NiCp2(g) → 2 Ni* + 8/3 CpH(g) + 4/3 cyclo[CCCHCHCH]*", "steps": [{"step": "NiCp2(g) → NiCp2*", "times": "2", "rev-vdW-DF2": [-1.91, 0.0, 3.8, 3.7, 3.7], "r²SCAN+rVV10": [-1.6, 0.0, 3.8, 3.7, 3.7], "optB88-vdW": [-1.95, 0.0, 3.8, 3.7, 3.7], "RPBE": [-0.85, 0.0, 3.8, 3.7, 3.7]}, {"step": "NiCp2* → Ni(Cp)* + (Cp)*", "times": "2", "note": "Its top is the highest of several saddles.", "rev-vdW-DF2": [-3.15, 2.4, 4.3, 5.6], "r²SCAN+rVV10": [-3.32, 1.0, 3.4, 5.1, 6.3], "optB88-vdW": [-3.19, 1.05, 2.8, 4.7, 5.9], "RPBE": [-2.71, -0.3, 2.0, 3.7], "bonds_at_the_saddle": "Ni–C 2.16 Å", "log10_prefactor": 13.9}, {"step": "Ni(Cp)* → Ni* + (Cp)*", "times": "2/3", "rev-vdW-DF2": [0.71, 1.43, -2.2, 0.2, 2.0], "r²SCAN+rVV10": [1.11, 1.73, -5.3, -2.4, -0.2], "optB88-vdW": [0.59, 1.36, -1.5, 0.8, 2.5], "RPBE": [0.89, 1.75, -5.6, -2.6, -0.4], "bonds_at_the_saddle": "Ni–C 2.28 Å", "log10_prefactor": 12.8}, {"step": "Ni(Cp)* → Ni(cyclo[CCHCHCHCH])* + H*", "times": "4/3", "rev-vdW-DF2": [0.26, 1.57, -2.4, 0.2, 2.0], "r²SCAN+rVV10": [0.27, 1.71, -3.9, -1.0, 1.0], "optB88-vdW": [0.21, 1.6, -2.7, 0.0, 1.8], "RPBE": [0.33, 1.71, -3.8, -1.0, 1.0], "bonds_at_the_saddle": "C–H 1.58 Å", "log10_prefactor": 14.0}, {"step": "Ni(cyclo[CCHCHCHCH])* → Ni* + cyclo[CCHCHCHCH]*", "times": "4/3", "rev-vdW-DF2": [0.49, 1.46, -1.6, 1.0, 2.9], "r²SCAN+rVV10": [0.84, 1.75, -4.6, -1.5, 0.8], "optB88-vdW": [0.36, 1.39, -0.9, 1.7, 3.4], "RPBE": [0.53, 1.59, -3.0, -0.1, 2.0], "bonds_at_the_saddle": "Ni–C 3.08 Å", "log10_prefactor": 13.9}, {"step": "cyclo[CCHCHCHCH]* → cyclo[CCCHCHCH]* + H*", "times": "4/3", "rev-vdW-DF2": [-0.36, 1.36, 0.0, 2.3, 3.9], "r²SCAN+rVV10": [-0.53, 1.3, 0.6, 2.8, 4.3], "optB88-vdW": [-0.41, 1.38, -0.2, 2.1, 3.7], "RPBE": [-0.24, 1.52, -1.7, 0.9, 2.7], "bonds_at_the_saddle": "C–H 1.65 Å", "log10_prefactor": 14.2}, {"step": "(Cp)* + H* → CpH*", "times": "8/3", "rev-vdW-DF2": [0.13, 0.9, 3.5, 5.2, 6.4], "r²SCAN+rVV10": [0.09, 0.91, 3.3, 5.1, 6.3], "optB88-vdW": [0.19, 0.92, 3.2, 4.9, 6.2], "RPBE": [0.09, 0.82, 4.3, 5.9, 7.0], "bonds_at_the_saddle": "C–H 1.67 Å", "log10_prefactor": 13.1}, {"step": "CpH* → CpH(g)", "times": "8/3", "rev-vdW-DF2": [1.99, 1.99, -2.6, 1.0, 3.4], "r²SCAN+rVV10": [2.13, 2.13, -4.2, -0.3, 2.4], "optB88-vdW": [2.02, 2.02, -3.0, 0.7, 3.2], "RPBE": [1.03, 1.03, 7.6, 9.4, 10.6], "log10_prefactor": 18.5}]}, {"dose": "AlCl3", "sum": "3/2 Ni5Al3(s) + 3/2 [AlCl3]2(g) + 2 Ni* → 5/2 Ni2Al3(s) + 9/2 NiCl2*", "steps": [{"step": "[AlCl3]2(g) → 2 AlCl3*", "times": "3/2", "rev-vdW-DF2": [-3.86, 0.0, 4.6, 3.9, 2.5], "r²SCAN+rVV10": [-3.89, 0.0, 4.7, 4.5, 3.7], "optB88-vdW": [-4.0, 0.0, 4.7, 4.1, 2.8], "RPBE": [-2.7, 0.0, 2.6, 0.0]}, {"step": "AlCl3* → AlCl2* + Cl*", "times": "3", "rev-vdW-DF2": [0.09, 0.48, 8.0, 8.9, 9.5], "r²SCAN+rVV10": [0.19, 0.53, 7.4, 8.4, 9.1], "optB88-vdW": [0.11, 0.49, 7.8, 8.7, 9.4], "RPBE": [-0.02, 0.45, 8.2, 9.1, 9.7], "bonds_at_the_saddle": "Al–Cl 3.31 Å", "log10_prefactor": 13.1}, {"step": "AlCl2* → AlCl* + Cl*", "times": "3", "rev-vdW-DF2": [-0.5, 0.18, 10.6, 10.9, 11.2], "r²SCAN+rVV10": [-0.6, 0.09, 11.5, 11.7, 11.8], "optB88-vdW": [-0.46, 0.2, 10.4, 10.7, 11.0], "RPBE": [-0.63, 0.2, 10.3, 10.7, 10.9], "bonds_at_the_saddle": "Al–Cl 2.92 Å", "log10_prefactor": 12.5}, {"step": "1/3 Ni5Al3(s) → 5/3 Ni(s) + Al*", "times": "3/2", "reaction_energy_eV": {"rev-vdW-DF2": 1.44, "r²SCAN+rVV10": 1.47, "optB88-vdW": 1.36}}, {"step": "AlCl* → Al* + Cl*", "times": "3", "rev-vdW-DF2": [-0.33, 0.41, 8.2, 8.9, 9.4], "r²SCAN+rVV10": [-0.34, 0.52, 6.9, 7.9, 8.6], "optB88-vdW": [-0.32, 0.39, 8.3, 9.0, 9.5], "RPBE": [-0.12, 0.69, 5.1, 6.4, 7.3], "bonds_at_the_saddle": "Al–Cl 3.09 Å", "log10_prefactor": 12.5}, {"step": "3/11 Ni5Al3(s) + Al* → 5/11 Ni3Al4(s)", "times": "3", "reaction_energy_eV": {"rev-vdW-DF2": -0.69, "r²SCAN+rVV10": -0.85, "optB88-vdW": -0.64, "RPBE": -0.64}}, {"step": "2 Ni3Al4(s) + Al* → 3 Ni2Al3(s)", "times": "15/22", "reaction_energy_eV": {"rev-vdW-DF2": -0.41, "r²SCAN+rVV10": -0.43, "optB88-vdW": -0.48, "RPBE": -0.31}}, {"step": "2/9 Ni5Al3(s) + Al* → 5/9 Ni2Al3(s)", "times": "9/11", "reaction_energy_eV": {"rev-vdW-DF2": -0.64, "r²SCAN+rVV10": -0.77, "optB88-vdW": -0.61, "RPBE": -0.58}}, {"step": "Ni(s) → Ni*", "times": "5/2", "reaction_energy_eV": {"rev-vdW-DF2": -0.06, "r²SCAN+rVV10": 0.2, "optB88-vdW": -0.13, "RPBE": -0.2}}, {"step": "Ni* + Cl* → NiCl*", "times": "9/2", "rev-vdW-DF2": [-0.13, 0.2, 10.4, 10.8, 11.0], "r²SCAN+rVV10": [-0.29, 0.17, 10.7, 11.0, 11.3], "optB88-vdW": [-0.11, 0.21, 10.3, 10.7, 11.0], "RPBE": [-0.12, 0.23, 10.1, 10.5, 10.8], "bonds_at_the_saddle": "Ni–Cl 3.02 Å", "log10_prefactor": 12.5}, {"step": "NiCl* + Cl* → NiCl2*", "times": "9/2", "rev-vdW-DF2": [0.26, 0.37, 8.6, 9.3, 9.8], "r²SCAN+rVV10": [0.16, 0.36, 8.7, 9.4, 9.9], "optB88-vdW": [0.26, 0.36, 8.8, 9.4, 9.9], "RPBE": [0.29, 0.41, 8.3, 9.0, 9.6], "bonds_at_the_saddle": "Ni–Cl 2.96 Å", "log10_prefactor": 12.6}]}, {"dose": "H2", "sum": "3/2 Ni2Al3(s) + 9/2 NiCl2* + 4/3 cyclo[CCCHCHCH]* + 13/2 H2(g) → 3/2 Ni5Al3(s) + 4/3 CpH(g) + 9 HCl(g)", "steps": [{"step": "NiCl2* → NiCl* + Cl*", "times": "9/2", "rev-vdW-DF2": [-0.26, 0.12, 11.2, 11.5, 11.6], "r²SCAN+rVV10": [-0.16, 0.2, 10.4, 10.8, 11.0], "optB88-vdW": [-0.26, 0.1, 11.4, 11.6, 11.7], "RPBE": [-0.29, 0.12, 11.3, 11.5, 11.6], "bonds_at_the_saddle": "Ni–Cl 2.96 Å", "log10_prefactor": 12.5}, {"step": "H2(g) → H2*", "times": "13/2", "rev-vdW-DF2": [-0.05, 0.0, 5.8, 5.7, 5.7], "r²SCAN+rVV10": [-0.05, 0.0, 5.8, 5.7, 5.7], "optB88-vdW": [-0.06, 0.0, 5.8, 5.7, 5.7], "RPBE": [0.01, 0.01, 5.8, 5.7, 5.7]}, {"step": "NiCl* → Ni* + Cl*", "times": "9/2", "rev-vdW-DF2": [0.13, 0.33, 9.1, 9.7, 10.1], "r²SCAN+rVV10": [0.29, 0.45, 7.8, 8.6, 9.2], "optB88-vdW": [0.11, 0.31, 9.3, 9.8, 10.3], "RPBE": [0.12, 0.35, 8.9, 9.5, 10.0], "bonds_at_the_saddle": "Ni–Cl 3.02 Å", "log10_prefactor": 12.6}, {"step": "H2* → 2 H*", "times": "13/2", "rev-vdW-DF2": [-0.8, 0.24, 8.2, 8.4, 8.6], "r²SCAN+rVV10": [-0.92, 0.27, 7.9, 8.2, 8.4], "optB88-vdW": [-0.87, 0.26, 8.0, 8.3, 8.5], "RPBE": [-0.73, 0.32, 7.3, 7.7, 8.0], "bonds_at_the_saddle": "H–H 0.92 Å", "log10_prefactor": 10.6}, {"step": "cyclo[CCCHCHCH]* + H* → cyclo[CCHCHCHCH]*", "times": "4/3", "rev-vdW-DF2": [0.36, 1.72, -5.0, -1.8, 0.4], "r²SCAN+rVV10": [0.53, 1.83, -6.1, -2.8, -0.4], "optB88-vdW": [0.41, 1.79, -5.8, -2.5, -0.2], "RPBE": [0.24, 1.76, -5.4, -2.2, 0.1], "bonds_at_the_saddle": "C–H 1.65 Å", "log10_prefactor": 13.3}, {"step": "Cl* + H* → HCl*", "times": "9", "rev-vdW-DF2": [2.22, 2.23, -10.2, -6.1, -3.1], "r²SCAN+rVV10": [2.38, 2.39, -11.8, -7.4, -4.3], "optB88-vdW": [2.33, 2.34, -11.3, -7.0, -3.9], "RPBE": [2.14, 2.19, -9.7, -5.6, -2.8], "bonds_at_the_saddle": "Cl–H 1.39 Å", "log10_prefactor": 13.6}, {"step": "HCl* → HCl(g)", "times": "9", "rev-vdW-DF2": [0.28, 0.28, 11.2, 11.6, 11.8], "r²SCAN+rVV10": [0.29, 0.29, 11.0, 11.5, 11.7], "optB88-vdW": [0.29, 0.29, 11.0, 11.5, 11.7], "RPBE": [0.01, 0.01, 13.0, 13.1, 13.1], "log10_prefactor": 14.0}, {"step": "Ni* + cyclo[CCHCHCHCH]* → Ni(cyclo[CCHCHCHCH])*", "times": "4/3", "rev-vdW-DF2": [-0.49, 0.98, 2.7, 4.5, 5.8], "r²SCAN+rVV10": [-0.84, 0.9, 3.5, 5.2, 6.3], "optB88-vdW": [-0.36, 1.03, 2.1, 4.1, 5.4], "RPBE": [-0.53, 1.06, 1.8, 3.8, 5.1], "bonds_at_the_saddle": "Ni–C 3.08 Å", "log10_prefactor": 13.1}, {"step": "Ni(cyclo[CCHCHCHCH])* + H* → Ni(Cp)*", "times": "4/3", "rev-vdW-DF2": [-0.26, 1.31, -0.3, 2.1, 3.7], "r²SCAN+rVV10": [-0.27, 1.44, -1.7, 0.9, 2.7], "optB88-vdW": [-0.21, 1.39, 1.4, 3.1], "RPBE": [-0.33, 1.37, -0.9, 1.5, 3.3], "bonds_at_the_saddle": "C–H 1.58 Å", "log10_prefactor": 13.6}, {"step": "Ni(Cp)* → Ni* + (Cp)*", "times": "4/3", "values": "as above"}, {"step": "(Cp)* + H* → CpH*", "times": "4/3", "values": "as above"}, {"step": "CpH* → CpH(g)", "times": "4/3", "values": "as above"}, {"step": "Ni* → Ni(s)", "times": "9/2", "reaction_energy_eV": {"rev-vdW-DF2": 0.06, "r²SCAN+rVV10": -0.2, "optB88-vdW": 0.13, "RPBE": 0.2}}, {"step": "5/9 Ni2Al3(s) → 2/9 Ni5Al3(s) + Al*", "times": "27/10", "reaction_energy_eV": {"rev-vdW-DF2": 0.64, "r²SCAN+rVV10": 0.77, "optB88-vdW": 0.61, "RPBE": 0.58}}, {"step": "5/3 Ni(s) + Al* → 1/3 Ni5Al3(s)", "times": "27/10", "reaction_energy_eV": {"rev-vdW-DF2": -1.44, "r²SCAN+rVV10": -1.47, "optB88-vdW": -1.36}}]}]}, "competing_reactions": {"fastest_steps_of_each_reactant_and_ligand": {"NiCp2*": [{"step": "NiCp2* → Ni(Cp)* + (Cp)*", "values": "as above"}, {"step": "NiCp2* → Ni(cyclo[CCHCHCHCH])(Cp)* + H*", "rev-vdW-DF2": [-2.39, 0.3, 2.6, 4.2], "r²SCAN+rVV10": [-2.48, 1.42, -0.3, 2.0, 3.7], "optB88-vdW": [-2.47, 1.33, 0.6, 2.8, 4.4], "RPBE": [-1.8, 1.38, 0.0, 2.3, 4.0], "bonds_at_the_saddle": "C–H 1.75 Å", "log10_prefactor": 14.5}, {"step": "NiCp2* → NiCp2(g)", "rev-vdW-DF2": [1.91, 1.91, -1.6, 1.8, 4.2], "r²SCAN+rVV10": [1.6, 1.6, 1.6, 4.5, 6.5], "optB88-vdW": [1.95, 1.95, -2.1, 1.4, 3.9], "RPBE": [0.85, 0.85, 9.7, 11.2, 12.2], "log10_prefactor": 18.6}], "AlCl3*": [{"step": "AlCl3* → AlCl2* + Cl*", "values": "as above"}, {"step": "AlCl3* → AlCl3(g)", "rev-vdW-DF2": [2.56, 2.56, -10.1, -5.6, -2.4], "r²SCAN+rVV10": [2.66, 2.66, -11.2, -6.4, -3.1], "optB88-vdW": [2.65, 2.65, -11.0, -6.3, -3.0], "RPBE": [1.81, 1.81, -2.1, 1.0, 3.2], "log10_prefactor": 17.0}], "H2*": [{"step": "H2* → H2(g)", "rev-vdW-DF2": [0.05, 0.05, 11.5, 11.4, 11.3], "r²SCAN+rVV10": [0.05, 0.05, 11.5, 11.4, 11.3], "optB88-vdW": [0.06, 0.06, 11.3, 11.3, 11.2], "RPBE": [-0.01, 0.0, 12.1, 11.9, 11.8], "log10_prefactor": 11.8}, {"step": "H2* → 2 H*", "values": "as above"}], "(Cp)*": [{"step": "(Cp)* → cyclo[CCHCHCHCH]* + H*", "rev-vdW-DF2": [0.04, 1.57, -2.0, 0.7, 2.6], "r²SCAN+rVV10": [0.0, 1.54, -1.6, 1.0, 2.9], "optB88-vdW": [-0.01, 1.61, -2.4, 0.3, 2.3], "RPBE": [-0.03, 1.7, -3.4, -0.5, 1.6], "bonds_at_the_saddle": "C–H 1.53 Å", "log10_prefactor": 14.5}, {"step": "(Cp)* → CHCHCHCHCH*", "rev-vdW-DF2": [0.2, 1.62, -3.2, -0.3, 1.7], "r²SCAN+rVV10": [0.08, 1.6, -3.1, -0.2, 1.8], "optB88-vdW": [0.13, 1.63, -3.4, -0.4, 1.7], "RPBE": [0.31, 1.69, -4.0, -1.0, 1.2], "bonds_at_the_saddle": "C–C 2.15 Å", "log10_prefactor": 13.9}]}, "the_precursor_alone": {"about": "One dose and purge of the precursor on the clean face at 400 °C, in rev-vdW-DF2's simulation.", "gases_given_off_less_taken_up_per_nm2": {"NiCp2(g)": -3.0, "CpH(g)": 2.7, "H2(g)": 1.7, "AlCp(g)": 0.22}, "left_on_each_nm2": {"cyclo[CCCHCHCH]*": 3.0, "Ni*": 0.2, "CH*": 0.13, "CHCHCH*": 0.05}, "one_of_its_routes": "Ni2Al3(s) + NiCp2(g) → 3 NiAl(s) + CpH(g) + cyclo[CCCHCHCH]* + 1/2 H2(g)", "steps": [{"step": "NiCp2(g) → NiCp2*", "values": "as above"}, {"step": "NiCp2* → Ni(Cp)* + (Cp)*", "values": "as above"}, {"step": "Ni(Cp)* → Ni(cyclo[CCHCHCHCH])* + H*", "values": "as above"}, {"step": "Ni(cyclo[CCHCHCHCH])* → Ni* + cyclo[CCHCHCHCH]*", "values": "as above"}, {"step": "cyclo[CCHCHCHCH]* → cyclo[CCCHCHCH]* + H*", "values": "as above"}, {"step": "(Cp)* + H* → CpH*", "values": "as above"}, {"step": "CpH* → CpH(g)", "values": "as above"}, {"step": "2 H* → H2*", "times": "1/2", "rev-vdW-DF2": [0.8, 1.05, 2.4, 4.2, 5.6], "r²SCAN+rVV10": [0.92, 1.19, 0.9, 3.0, 4.5], "optB88-vdW": [0.87, 1.13, 1.5, 3.5, 5.0], "RPBE": [0.73, 1.05, 2.3, 4.2, 5.6], "bonds_at_the_saddle": "H–H 0.92 Å", "log10_prefactor": 13.4}, {"step": "H2* → H2(g)", "times": "1/2", "values": "as above"}, {"step": "Ni* → Ni(s)", "values": "as above"}, {"step": "Ni2Al3(s) → 2 NiAl(s) + Al*", "reaction_energy_eV": {"rev-vdW-DF2": 0.41, "r²SCAN+rVV10": 0.47, "optB88-vdW": 0.44, "RPBE": 0.33}}, {"step": "1/3 Ni(s) + Al* → 1/3 NiAl3(s)", "times": "3", "reaction_energy_eV": {"rev-vdW-DF2": -0.47, "r²SCAN+rVV10": -0.54, "optB88-vdW": -0.41, "RPBE": -0.43}}, {"step": "1/2 NiAl3(s) → 1/2 NiAl(s) + Al*", "times": "2", "reaction_energy_eV": {"rev-vdW-DF2": 0.09, "r²SCAN+rVV10": 0.14, "optB88-vdW": 0.04, "RPBE": 0.05}}]}, "by_thermodynamics": {"about": "Each reactant's most favourable overall reaction by itself or with the film, whatever its rate, among the calculated solids and this network's gases, by rev-vdW-DF2's free energy at 300 °C.", "NiCp2": {"reaction": "Ni2Al3(s) + NiCp2(g) → 3 NiAl(s) + 15/2 C(s) + 5/2 CH4(g)", "electronic energy, and free energy at 200, 300 and 400 °C with each gas at 1 bar, in eV": {"rev-vdW-DF2": [-6.35, -7.07, -7.21, -7.33], "r²SCAN+rVV10": [-6.23, -6.95, -7.09, -7.21], "optB88-vdW": [-6.35, -7.07, -7.21, -7.33], "RPBE": [-5.18, -5.9, -6.04, -6.17]}, "agreement": "The functionals agree on the sign at 300 °C, where they differ by up to 1.17 eV, or 17% of its mean size."}, "AlCl3": {"reaction": "AlCl3(g) → 1/2 [AlCl3]2(g)", "electronic energy, and free energy at 200, 300 and 400 °C with each gas at 1 bar, in eV": {"rev-vdW-DF2": [-0.63, -0.22, -0.14, -0.06], "r²SCAN+rVV10": [-0.72, -0.3, -0.23, -0.15], "optB88-vdW": [-0.65, -0.24, -0.16, -0.08], "RPBE": [-0.46, -0.05, 0.03, 0.11]}, "agreement": "The functionals disagree on the sign at 300 °C, where they differ by up to 0.26 eV, or 186% of its mean size."}, "H2": "none"}, "decomposition_in_the_gas": {"method": "Single points in Gaussian bases in our DFT code, on PBE0-D3(BJ) structures, for the single steps that a search with the learned potential OrbMol-v2 found likeliest. Saddles have transition-state theory's rates, and bonds that break without one a ceiling, from rejoining at every collision. The rates are for 10 Pa of the vapour in 100 Pa of N2, and are forward ones alone, so less is lost where the products rejoin. Surfaces, chains and routes of several steps aren't counted, and can be far faster. Against 5 measured rates of silanes' and aluminium alkyls' eliminations at high pressure, the rates were off by a mean factor of 18.1 in ωB97M-V, 19.8 in PBE0-D3(BJ) and 86.0 in r²SCAN-D4. As free-energy barriers, in ωB97M-V, 8 differences between them of over 0.2 eV (0.68 on average) were 29% off, and 100% had the right sign. So ωB97M-V missed our pass mark (tenfold, with differences under 50% off and 85% right in sign). No transition metal's rate was checked, nor the slowing at low pressure. These rates aren't in the simulation.", "NiCp2": {"fastest_at_400_°C": "NiCp2 → NiCp + Cp", "doubts": ["Some of these results are doubtful; see the notes after them."], "log10 of a ceiling on the calculated channels' forward rate per second at 200, 300 and 400 °C": {"ωB97M-V": [-16.3, -10.0, -5.5], "PBE0-D3(BJ)": [-17.3, -10.8, -6.2], "r²SCAN-D4": [-20.6, -13.5, -8.5], "ωB97M(2)": [-19.8, -12.8, -7.9], "CCSD(T)": [-20.6, -13.5, -8.5]}, "notes_on_the_results": {"doubts": ["ωB97M-V's energy of NiCp2 → NiCp + Cp is 38 kJ/mol below CCSD(T)'s 390 (both electronic), so the main value is unsure."]}}, "AlCl3": {"fastest_at_400_°C": "AlCl3 → AlCl2 + Cl", "log10 of a ceiling on the calculated channels' forward rate per second at 200, 300 and 400 °C": {"ωB97M-V": [-40.4, -30.4, -24.0], "PBE0-D3(BJ)": [-38.6, -28.8, -22.6], "r²SCAN-D4": [-38.8, -29.1, -22.9], "ωB97M(2)": [-39.3, -29.6, -23.4], "CCSD(T)": [-39.3, -29.6, -23.4]}, "notes_on_the_results": {"doubts": ["The splitting of Al2Cl6 isn't counted as decomposition. In ωB97M-V, 0.134% of the formula units in 10 Pa are single AlCl3 at 100 °C, and 99.8% at 400 °C. The total lacks their reactions with each other, and the oligomers' own channels."]}}, "H2": {"fastest_at_400_°C": "H2 → 2 H", "log10 of a ceiling on the calculated channels' forward rate per second at 200, 300 and 400 °C": {"ωB97M-V": [-39.8, -31.6, -25.8], "PBE0-D3(BJ)": [-38.0, -30.1, -24.5], "r²SCAN-D4": [-39.4, -31.3, -25.6], "ωB97M(2)": [-39.8, -31.6, -25.8], "CCSD(T)": [-40.2, -31.9, -26.1]}}}}, "simulated_growth": {"about": "Simulated every 25 °C. Growth is the metal's atoms a nm² in the last cycle, and counts from 0.15. It's unlimited, as in chemical vapour deposition, if it's over 30 or if a dose of the precursor by itself still deposits over a quarter as much after 200 to 1,900 s of it, on the shared steps, which lack any traps or routes that this cycle's add. That deposit may then still be changing, by tenfold or more. What one reactant deposits otherwise is named at about that share, and etching is a net loss of the metal. Such rates assume an endless supply of gas. Self-limited growth needn't be saturated, since the cycle may clear the residues that stop a reactant by itself. A window is where growth is self-limited, the metal's share of the deposit is within 9 at.% of the film's, the precursor doesn't go on depositing with its residues, and no foreign solid is named. One is named only if it's favoured at the end of every dose (in unlimited growth, of the precursor's), among the elements and the incomplete set of compounds, nearly all binary, that were calculated. The face also has to hold over one atom a nm² of each of its foreign elements, even if only in whole ligands, so a solid may be favoured within a window too. Of several, the one that gains most for each of its atoms is named, though another may be more stable. All four functionals put every checked deposition from a halide, a carbonyl or RuO4 too far uphill, by about half of its enthalpy's mean size, so a lack of growth, or etching, may be false even where they agree.", "doubt": "The precursor's carbon has no sink in the model's main runs, so any that stays shuts the face, and limits the growth by assumption. A lack of deposition by the precursor alone, or a window's upper end, is therefore no sign that it's stable. In the other limit, if its carbon can also become graphite with no barrier, which may be too easy, the precursor alone first goes on depositing at 450 °C in rev-vdW-DF2. Only bare C atoms and chains become graphite, so any other fragments can jam the face, and delay that by over 100 K.", "rev-vdW-DF2": {"outcomes": {"50 to 200 °C": "no growth of Ni2Al3", "225 to 625 °C": "no growth of Ni2Al3, with solid C favoured", "650 °C": "etching, with solid C favoured"}, "°C": [100, 150, 200, 250, 300, 350, 400], "Ni in a cycle": [0, 0, 0, -0.0066, 0.0073], "Al in a cycle": [0, 0, 0, 0, -0.01, -0.0089, -0.027], "Ni from the precursor alone, with no sink for its carbon": [0, 0, 0, 0, 0, 0, 0], "Ni from the precursor alone, if its residues can form solids, and its carbon graphite, with no barrier": [0, 0, 0, 0, 0, 0, 0], "still_changing_in_the_last_cycle": "150 to 175 and 325 to 450 °C", "C left in broken ligands by its first dose": [15, 15, 15], "at_400_°C_where_the_cycles_give_no_growth": {"left_on_each_nm2": {"Ni*": 5.5, "CH*": 3.8, "NiCl2*": 3.1, "NiCl*": 0.45}, "most_limiting_step": "None was found within a few cycles, but making Cl* + H* → HCl* ten times faster both ways helps later. Over the last 20 of 200 more cycles the mean growth is 0.0044 with that haste, and 0.0026 without. No other step was followed so long."}}, "r²SCAN+rVV10": {"outcomes": {"50 to 300 °C": "no growth of Ni2Al3", "325 to 575 °C": "no growth of Ni2Al3, with solid C favoured", "600 to 650 °C": "no growth of Ni2Al3"}, "°C": [100, 150, 200, 250, 300, 350, 400], "Ni in a cycle": [0, 0, 0, 0, 0, -0.0072], "Al in a cycle": [0, 0, 0, 0, 0, 0], "Ni from the precursor alone, with no sink for its carbon": [0, 0, 0, 0.011, 0, 0, 0], "Ni from the precursor alone, if its residues can form solids, and its carbon graphite, with no barrier": [0, 0, 0, 0.011, 0, 0, 0.009], "still_changing_in_the_last_cycle": "400 to 475 and 575 to 625 °C", "where_the_film_loses_almost_only_Al,_which_can't_last": "375 °C", "C left in broken ligands by its first dose": [0, 0.71, 3.1, 7.0, 13], "at_400_°C_where_the_cycles_give_no_growth": {"left_on_each_nm2": {"Cl*": 4.0, "CH*": 3.7, "cyclo[CCCHCHCH]*": 0.35, "NiCl2*": 0.16}}}, "optB88-vdW": {"outcomes": {"50 to 175 °C": "no growth of Ni2Al3", "200 to 600 °C": "no growth of Ni2Al3, with solid C favoured", "625 to 650 °C": "etching, with solid C favoured"}, "°C": [100, 150, 200, 250, 300, 350, 400], "Ni in a cycle": [0, 0, 0.0064, 0, -0.011, 0.0092], "Al in a cycle": [0, 0, 0, 0, -0.018, -0.022, -0.028], "Ni from the precursor alone, with no sink for its carbon": [0, 0, 0, 0, 0, 0, 0], "Ni from the precursor alone, if its residues can form solids, and its carbon graphite, with no barrier": [0, 0, 0, 0, 0, 0, 0], "still_changing_in_the_last_cycle": "150, 300 to 400 and 525 °C", "C left in broken ligands by its first dose": [15, 16, 16], "at_400_°C_where_the_cycles_give_no_growth": {"left_on_each_nm2": {"Ni*": 11, "CH*": 3.3, "NiCl2*": 3.2, "NiCl*": 0.48}, "most_limiting_step": "None was confirmed. Making AlCl* → AlCl(g) ten times faster both ways raises the growth a few cycles later from -0.011 to 0.053, the most of 25 tried that pile up no residue, but that gain fades. Over the last 20 of 200 more cycles the mean growth is 0.038 with that haste, and 0.039 without. No other step was followed so long."}}, "RPBE": {"outcomes": {"50 to 500 °C": "no growth of Ni2Al3", "525 to 575 °C": "etching", "600 to 650 °C": "etching; a dose converts or removes nearly all of the main solid within reach, so the amounts may depend on that assumed depth"}, "°C": [100, 150, 200, 250, 300, 350, 400], "Ni in a cycle": [0, 0, 0, -0.038, 0], "Al in a cycle": [0, -0.01, -0.023, -0.024, -0.026], "Ni from the precursor alone, with no sink for its carbon": [0, 0, 0, 0, 0, 0, 0], "Ni from the precursor alone, if its residues can form solids, and its carbon graphite, with no barrier": [0, 0, 0, 0, 0, 0, 0], "still_changing_in_the_last_cycle": "225 to 300, 350 to 375 and 425 °C", "where_the_film_loses_almost_only_Al,_which_can't_last": "150, 200 and 400 °C", "C left in broken ligands by its first dose": [0, 0, 0, 0, 0], "at_400_°C_where_the_cycles_give_no_growth": {"most_limiting_step": "The face is still slowly filling with C, of which the doses remove less than they bring."}}, "rev-vdW-DF2, if every adsorbate crowds every other": {"50 to 150 °C": "no growth of Ni2Al3", "175 to 425 °C": "no growth of Ni2Al3, with solid C favoured", "450 to 600 °C": "no growth of Ni2Al3", "625 to 650 °C": "etching"}, "rev-vdW-DF2, if a metal atom can join or leave the film with one halogen, as at a kink": {"50 to 200 °C": "no growth of Ni2Al3", "225 to 625 °C": "no growth of Ni2Al3, with solid C favoured", "650 °C": "etching, with solid C favoured"}}, "one_simulated_cycle": {"about": "Cycle 100 of rev-vdW-DF2's simulation at 400 °C, on each nm². Only the largest amounts are given.", "doses": [{"dose": "NiCp2", "gases_given_off_less_taken_up": {"H2(g)": 0.064, "NiCp2(g)": -0.0099, "AlCl3(g)": 0.0053}, "left_after_its_purge": {"Ni*": 5.5, "CH*": 3.7, "NiCl2*": 3.1, "NiCl*": 0.47, "C*": 0.29, "cyclo[CCCHCHCH]*": 0.18}, "change_in_solids": {}}, {"dose": "AlCl3", "gases_given_off_less_taken_up": {"H2(g)": 0.062, "AlCl(g)": 0.043, "AlCl3(g)": -0.042}, "left_after_its_purge": {"Ni*": 5.5, "CH*": 3.5, "NiCl2*": 3.2, "C*": 0.41, "NiCl*": 0.35, "cyclo[CCCHCHCH]*": 0.17}, "change_in_solids": {}}, {"dose": "H2", "gases_given_off_less_taken_up": {"H2(g)": -0.14, "AlCl3(g)": 0.022, "CpH(g)": 0.015, "C2H2(g)": 0.0088, "HCl(g)": 0.006}, "left_after_its_purge": {"Ni*": 5.5, "CH*": 3.8, "NiCl2*": 3.1, "NiCl*": 0.45, "C*": 0.2, "Cl*": 0.17}, "change_in_solids": {}}], "atoms_still_piling_up_in_each_cycle": {"Ni": 0.026}}, "simulated_window_up_to_400_°C": {"rev-vdW-DF2": "none", "r²SCAN+rVV10": "none", "optB88-vdW": "none", "RPBE": "none", "agreement": "No functional has one.", "rev-vdW-DF2, if every adsorbate crowds every other": "none", "rev-vdW-DF2, if a metal atom can join or leave the film with one halogen, as at a kink": "none"}}